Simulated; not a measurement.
{"formula": "Ti8CN4", "space_group": "R-3m", "property": "electric field gradients and quadrupole couplings", "method": {"name": "r²SCAN", "program": "dft", "known_error": "In our tests on 74 crystals, 83 quadrupole couplings of various elements lay typically 10% from the measured ones, and within 25% four times in five, though small ones can be far off."}, "notes": ["The gradients are for atoms at rest. Vzz is the tensor's principal value of largest size. A coupling is the size of eQVzz/h, for the isotope's tabulated quadrupole moment Q (Stone, IAEA, INDC(NDS)-0833, 2021). A site's number counts its element's sites in the structure's order."], "caution": "Some of these results are doubtful; see the notes after them.", "structure": {"cell": {"a": 5.98, "c": 14.677}, "sites": [["Ti", "6c", 0, 0, 0.2457], ["Ti", "18h", 0.1637, 0.8363, 0.0871], ["C", "3a", 0, 0, 0], ["N", "3b", 0, 0, 0.5], ["N", "9d", 0.5, 0, 0.5]], "relaxed_in": "r²SCAN", "starting_structure": "a calculated one from the Alexandria database"}, "values": {"sites": {"Ti1": {"Vzz_1e21_V_per_m2": -0.79, "asymmetry": 0.0, "isotope": "49Ti", "quadrupole_coupling_size_MHz": 4.73, "highest_NQR_line_MHz": 1.01}, "Ti2": {"Vzz_1e21_V_per_m2": -3.9, "asymmetry": 0.18, "isotope": "49Ti", "quadrupole_coupling_size_MHz": 23.3, "highest_NQR_line_MHz": 4.98}, "C": {"Vzz_1e21_V_per_m2": -0.68, "asymmetry": 0.0}, "N1": {"Vzz_1e21_V_per_m2": 0.76, "asymmetry": 0.0, "Vzz_axis": "along c", "isotope": "14N", "quadrupole_coupling_size_MHz": 0.377, "highest_NQR_line_MHz": 0.283}, "N2": {"Vzz_1e21_V_per_m2": -0.45, "asymmetry": 0.6, "Vzz_axis": "at 50° to its shortest bond (to Ti)", "isotope": "14N", "quadrupole_coupling_size_MHz": 0.221, "highest_NQR_line_MHz": 0.199}}}, "ground_state": {"method": "r²SCAN", "program": "dft", "energy_above_hull_meV_per_atom": 31, "magnetic_order": "none"}, "notes_on_the_results": {"notes": ["By Löwdin's projections, N1's p orbital along the axis of Vzz holds 1.42 electrons, and the two across it 1.44 each on average; N2's p orbital along the axis of Vzz holds 1.42 electrons, and the two across it 1.41 each on average. These counts move charge from anions to cations, so they compare only between sites with like neighbours, and to about 0.03 electron. In our tests an imbalance of under 0.2 electron followed the gradient poorly.", "At Ti1, Ti2 and C, a coarser mesh of k-points may change the gradient by up to a quarter, or by 0.04 × 10²¹ V/m² where it is small."]}, "run_times": {"this_property": ["r²SCAN single point with electric field gradients (13 atoms, 11×11×11 k-mesh): 8 s on 16 vCPUs (AMD EPYC).", "r²SCAN single point with electric field gradients (13 atoms, 9×9×9 k-mesh): 11 s on 4 vCPUs (AMD EPYC).", "r²SCAN single point (13 atoms, 9×9×9 k-mesh): 17 s on 4 vCPUs (AMD EPYC).", "Together these used 4.0 vCPU-minutes."]}}